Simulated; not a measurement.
{"formula": "Ce3S4", "space_group": "I-43d", "property": "electric field gradients and quadrupole couplings", "method": {"name": "r²SCAN", "program": "dft", "known_error": "In our tests on 74 crystals, none a known magnet or with a U, 83 quadrupole couplings lay typically 10% from the measured ones, but small ones can be far off, and in four salts with nearly degenerate d orbitals Fe's Mössbauer splittings were mostly 1.6 to 3 times too large."}, "notes": ["The gradients are for atoms at rest. Vzz is the tensor's principal value of largest size. A coupling is the size of eQVzz/h, for the isotope's tabulated quadrupole moment Q (Stone, IAEA, INDC(NDS)-0833, 2021).", "Spin–orbit coupling is left out, which can move the gradients at and beside Ce. In our tests it moved some heavy elements' by next to nothing, and Bi's in Bi₂Se₃ by over half.", "The remaining notes are on the crystal's structure and ground state.", "r²SCAN leaves the 4f electron of trivalent Ce at the Fermi level, which can make an insulator a metal. A partly filled 4f shell has several states in r²SCAN, and a calculation can end in one that is up to 0.1 eV per atom above the lowest.", "r²SCAN can give a metal moments that are too large, or that the real one lacks, and can choose the wrong order."], "caution": "The crystal's structure or ground state is in some doubt; see the notes after the results.", "structure": {"cell": {"a": 8.681}, "sites": [["Ce", "12a", 0.375, 0, 0.25], ["S", "16c", 0.074, 0.074, 0.074]], "relaxed_in": "r²SCAN", "starting_structure": "a calculated one from the Materials Project"}, "values": {"sites": {"Ce": {"Vzz_1e21_V_per_m2": null}, "S": {"Vzz_1e21_V_per_m2": 1.26, "asymmetry": 0.22, "Vzz_axis": "along ⟨111⟩", "isotope": "33S", "quadrupole_coupling_size_MHz": 2.11, "highest_NQR_line_MHz": 1.06}}}, "ground_state": {"method": "r²SCAN", "program": "dft", "energy_above_hull_meV_per_atom": 1, "magnetic_order": "ferromagnetic", "kind_of_order_is_decided_in_this_method": false}, "notes_on_the_results": {"notes": ["In 10²¹ V/m², Vzz comes out as +6.08 (asymmetry 0.24) at Ce. That isn't given as a value, since the f shell may be partly filled, and this calculation can't be relied on for which of its orbitals are filled.", "By Löwdin's projections, S's p orbital along the axis of Vzz holds 1.55 electrons, and the two across it 1.58 each on average. These counts move charge from anions to cations, so they compare only between sites with like neighbours, and to about 0.03 electron. In our tests an imbalance of under 0.2 electron followed the gradient poorly.", "The gradients are those of the magnetic state, whose order, uneven filling of the orbitals or slight distortion can give a site a gradient or an asymmetry that the structure's symmetry forbids. Where it makes a site's atoms differ, the largest is given. Vzz runs from +5.83 to +6.08 at Ce. An NQR line leaves out the hyperfine field of that order, which would split it.", "The remaining notes are on the crystal's structure and ground state.", "The magnetic order is undecided, since an order that lay near or below parallel spins in rougher runs has no final run on this structure.", "A distortion to a lower symmetry shifts atoms by up to 0.02 Å, which is averaged out in the structure that is given."]}, "run_times": {"this_property": ["r²SCAN single point with electric field gradients, 2 runs (28 atoms, spin-polarised): 41 min (96 k-points) and 66 min (144 k-points) on 16 vCPUs (AMD EPYC).", "r²SCAN single point (28 atoms, 128 k-points, spin-polarised): 1.9 h on 16 vCPUs (AMD EPYC).", "Together these used 59 vCPU-hours."]}}